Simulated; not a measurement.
{"film": "amorphous In–Ga–Zn oxide (In:Ga:Zn = 4:1:1)", "defect": "one added H", "series": "Added H atoms in amorphous In–Ga–Zn oxide (In:Ga:Zn = 4:1:1), from site to site", "method": "Plane-wave PAW DFT in our DFT code, at the one k-point (¼, ¼, ¼) and at the film's own fixed lattice. r²SCAN found the structures, with the middle of a smooth cutoff at 330 eV in the searches and then at 540 eV. HSE06, DD-PBE0 and HISS are single points at those structures, at 510 eV. DD-PBE0 has 1/ε∞ = 0.257 of exact exchange, by the film's calculated ε∞, and HISS is a double range-separated hybrid. An even number of electrons was relaxed without spin, and then tested for a lower magnetic state in r²SCAN, but in the hybrids only at saddles with a narrow gap. \"HSE06, relaxed\" is no single point, but has each structure converged again in HSE06. At each charge DFT relaxed starting structures about the site, and for a full shell that stayed there a learned potential proposed more. The lowest form at the site was taken, which needn't be the lowest in the cell. Where hops were searched, it then settled, step by step, into any lower minimum that it reaches with its electrons kept, either over less than 0.2 eV or, if that minimum is no hop away, by a way no higher than its lowest hop. Values are for the settled form unless they say otherwise. H was searched throughout one sphere, of radius 3.5 Å about an O, so its forms lie at different places. At +1 it's a hydroxyl. At −1 it was searched as H⁻ on metal, and separately as a hydroxyl beside two electrons that metals trap within 4.2 Å of the H, and a level takes the lower of those in each method unless it says otherwise. That second search mostly began by drawing two metals together as the O between them made way. It had no learned potential, hops or settling, so how fast its form arises is unknown, and charge 0 wasn't started from it. A hop moves an O or H by over 1.5 Å to another site, or changes what an H is bonded to. It keeps any trapped electrons at every minimum and saddle on its way, and in r²SCAN has a barrier back of at least 0.15 eV. Its barrier is r²SCAN's highest saddle over the start, with no zero-point energy or correction for images. Where it has several, those within 0.1 eV of that one were tested too, and some lower ones, as where its prefactor is large. Its rate adds the waiting time over any of them that lengthens the wait by a quarter or more in some method. An untested one may still be the slowest. A rate is along that one way, and counts no time in any minimum but the start. A hop's end may fall further. A single hop may be undone, so these aren't the activation energies of diffusion. Climbing-image nudged elastic bands (NEBs) ran towards the likeliest neighbouring minima. A saddle was sought at each hump, and any that converged was relaxed down both sides, until saddles, or NEBs with no hump, joined the two ends, or a few rounds had run. The lowest hops found are given, with each sort of end in turn. Rates are from harmonic transition-state theory with quantum modes and no thermal expansion, times Skodje and Truhlar's tunnelling factor for a parabolic barrier. A prefactor is one saddle's rate divided by exp(−barrier/kT), so it includes the zero-point energy, which the barrier leaves out. Every method's rate has r²SCAN's prefactor, in which any other mode within 15 cm⁻¹ of zero counts as 15. The modes are the whole cell's, at the lower cutoff. Structures and charges are r²SCAN's. In, Ga and Zn count as bonded to O within 2.65, 2.35 and 2.5 Å, and to H within 2.45, 2.2 and 2.25. A bond to O is broken or made if it passes that by 0.15 Å on both sides. Coordinates are in Å from the O, the vacant site, the H or the middle of two H.", "film's_making": "The film is modelled by 7 cubic, periodic and stoichiometric cells of 174 atoms, with no surface and no hydrogen of their own. A learned potential cooled each from a melt, at 10 K/ps from 1,900 to 700 K, at no pressure. 1 more of this film's cells was dropped for beginning to crystallise. r²SCAN relaxed the cells to zero pressure, though a cube keeps a shear stress of about 1 GPa, and aged them: it put a vacancy (neutral, and +2) or a proton at each O, or a hydride beside each metal atom, relaxed, undid that and relaxed again, and kept any form that was over 0.04 eV lower with no O–O or metal–metal bond. A wider search can still find lower ones. A sputtered or ALD film isn't made so, and its structure may differ.", "known_errors": "At 34 sites r²SCAN's search was repeated with twice the effort and another seed. Of their 50 lowest barriers, 37 stayed within 0.05 eV. The rest moved by a median of 24%, and three several-fold, mostly as the defect began in another form. At the full cutoff and with opposite finite differences, 12 hops' r²SCAN prefactors moved by 0.08 of a decade (root mean square; 20%), but the harmonic approximation itself wasn't tested. Converged again in cells eight times as large, in r²SCAN at the lower cutoff, 61 barriers moved by 0.10 eV (root mean square; 12% of their mean), and most where the defect rearranges the film widely. Nine more had saddles whose filled level lay over r²SCAN's conduction edge or within 0.3 eV of it, and at least four of those ionised. Even with their electrons kept at the defect, the nine fell by 25% on average (17% in HSE06 at those structures), and two by over 75%. At the same structures, 31 r²SCAN barriers differed in VASP by 0.05 eV (root mean square; 6%). Against the RPA at the same structures, 36 barriers of defects with H were on average 12% lower in r²SCAN, and 7 to 8% in HSE06 and DD-PBE0, while HISS's scattered by 12%. For 24 of bare vacancies, the root mean square difference was 5% in HSE06 and DD-PBE0, 10% in r²SCAN and 14% in HISS. ", "lab_check": "We found no measurement of single hops in a film, or of H⁻'s, so only H⁺'s long-range diffusion was tested. For H⁺ in crystalline In₂O₃, HSE06's diffusivity at 450 °C was 6 times the measured one, within our bar of 30 times, but its activation energy was 44% (0.21 eV) too high, which misses our bar of 25%. In amorphous InGaZnO₄, HSE06's diffusivity (a geometric mean of eight cells) was off from four measured ones by a factor of 12 (from the logarithms' root mean square), within the bar of 30, being about 12 times too low at 100 °C and 19 times too high at 400. Its activation energy was 54% (0.44 eV) over the slope through those four, which misses the bar of 25%, and the other methods' were 46 to 68% over. The search was widened after the first comparison, in which HSE06 had a factor of 14 and 61%. The four are from one study, by way of a later paper's figure, of films rich in H whose ratio we took to be 1:1:1, and don't lie on one line: deuterium's slope up to 200 °C is 0.89 eV, and H's from 300 °C is 1.29. In crystalline ZnO, where we set no bar as measured slopes disagree, HSE06's diffusivity at 300 °C was about 85 times two measured ones, which traps may lower. Models of films' anneals and transistors' drift that were built on like calculations have missed their tests against measurements.", "cell": {"atoms": "In48 Ga12 Zn12 O102", "side_Å": 13.23, "film's_density_g/cm³": 6.37}, "site": "cell 2, site 167, an O that was chosen at random, apart from its cell's others", "charges": [{"charge": "+1", "start": {"hydrogen_is": "a hydroxyl", "hydrogen": [{"nearest_O_Å": 0.972, "next_O_Å": 2.37, "between_those_O_Å": 2.82, "nearest_O's_metals": "Ga at 1.96 Å (4 O), In at 2.28 Å (5 O), In at 2.35 Å (5 O)", "Bader_charge_e": 0.6}]}, "search": "15 relaxations at neighbouring places, 36 NEBs and 44 saddles", "hops": [{"hop": "the proton moves to another O", "saddles_on_the_way": 1, "H_moves_Å": [1.84], "film's_change": {"furthest_move": "O by 0.34 Å", "bonds_made": "1 Ga–O"}, "saddle": {"its_unstable_mode_moves_most": "H", "hydrogen": [{"nearest_O_Å": 1.245, "next_O_Å": 1.27, "between_those_O_Å": 2.51, "nearest_O's_metals": "Ga at 1.90 Å (4 O), In at 2.25 Å (5 O), In at 2.35 Å (5 O)", "Bader_charge_e": 0.61}], "atoms_within_3.5_Å_of_the_moving_H_xyz": "H 0.00 0.00 0.00; O 1.11 -0.57 0.07; O -1.09 0.66 0.00; O 0.89 2.23 -0.35; Ga -1.17 1.22 -1.78; Ga -0.46 2.20 1.09; Ga 0.93 -1.71 1.58; O -0.43 -1.06 2.62; In 2.60 1.23 -0.08; O -0.13 0.15 -2.91; O 0.88 1.79 2.42; In 2.28 -1.34 -1.69; O -2.11 -2.17 -1.52; O 0.23 -3.28 0.88", "imaginary_wavenumber_cm⁻¹": 1134}, "end": {"hydrogen_is": "a hydroxyl", "hydrogen": [{"nearest_O_Å": 0.98, "next_O_Å": 2.17, "between_those_O_Å": 3.06, "nearest_O's_metals": "Ga at 1.96 Å (5 O), Ga at 2.13 Å (5 O), Zn at 2.42 Å (6 O), In at 2.59 Å (6 O)", "Bader_charge_e": 0.6}]}, "end_over_the_start_eV": {"r²SCAN": 0.16, "HSE06": 0.17, "DD-PBE0": 0.17, "HISS": 0.23, "HSE06, relaxed": 0.16}, "barrier_eV": {"r²SCAN": 0.58, "HSE06": 0.58, "DD-PBE0": 0.59, "HISS": 0.65, "HSE06, relaxed": 0.58}, "barrier's_range_across_methods": {"eV": 0.08, "percent_of_their_mean": 13}, "zero-point_change_eV": -0.12, "rates": {"100 °C": {"prefactor_THz": 1200.0, "log10_of_the_rate_per_second": {"r²SCAN": 7.3, "HSE06": 7.2, "DD-PBE0": 7.1, "HISS": 6.3, "HSE06, relaxed": 7.3}, "range_in_decades": 1.0, "H's_rate_over_D's": 6.2}, "250 °C": {"prefactor_THz": 270.0, "log10_of_the_rate_per_second": {"r²SCAN": 8.9, "HSE06": 8.8, "DD-PBE0": 8.7, "HISS": 8.2, "HSE06, relaxed": 8.9}, "range_in_decades": 0.7, "H's_rate_over_D's": 3.4}, "400 °C": {"prefactor_THz": 130.0, "log10_of_the_rate_per_second": {"r²SCAN": 9.8, "HSE06": 9.8, "DD-PBE0": 9.7, "HISS": 9.2, "HSE06, relaxed": 9.8}, "range_in_decades": 0.6, "H's_rate_over_D's": 2.6}}}, {"hop": "the proton moves to another O", "saddles_on_the_way": 1, "H_moves_Å": [1.71], "film's_change": {"furthest_move": "O by 0.46 Å", "bonds_broken": "1 In–O", "bonds_made": "1 Ga–O"}, "saddle": {"its_unstable_mode_moves_most": "H", "hydrogen": [{"nearest_O_Å": 1.192, "next_O_Å": 1.28, "between_those_O_Å": 2.41, "nearest_O's_metals": "Ga at 2.05 Å (5 O), In at 2.15 Å (5 O), In at 2.36 Å (6 O)", "Bader_charge_e": 0.61}], "atoms_within_3.5_Å_of_the_moving_H_xyz": "H 0.00 0.00 0.00; O -0.06 1.18 -0.13; O 0.60 -1.10 0.27; In 2.03 0.75 0.07; Ga -1.34 1.59 1.41; O -2.58 0.55 0.33; Ga -2.10 0.73 -1.47; O -0.99 -0.33 -2.55; Ga 0.22 -2.17 1.78; O 2.10 0.11 -1.96; In 1.64 -1.92 -1.44; O 0.09 1.25 2.67; O -1.17 -1.52 2.77", "imaginary_wavenumber_cm⁻¹": 1010}, "end": {"hydrogen_is": "a hydroxyl", "hydrogen": [{"nearest_O_Å": 0.976, "next_O_Å": 2.14, "between_those_O_Å": 3.01, "nearest_O's_metals": "Ga at 2.14 Å (5 O), In at 2.16 Å (5 O), In at 2.23 Å (6 O)", "Bader_charge_e": 0.59}]}, "end_over_the_start_eV": {"r²SCAN": 0.33, "HSE06": 0.32, "DD-PBE0": 0.32, "HISS": 0.32, "HSE06, relaxed": 0.29}, "barrier_eV": {"r²SCAN": 0.6, "HSE06": 0.6, "DD-PBE0": 0.61, "HISS": 0.68, "HSE06, relaxed": 0.59}, "barrier's_range_across_methods": {"eV": 0.09, "percent_of_their_mean": 14}, "zero-point_change_eV": -0.13, "rates": {"100 °C": {"prefactor_THz": 690.0, "log10_of_the_rate_per_second": {"r²SCAN": 6.7, "HSE06": 6.7, "DD-PBE0": 6.6, "HISS": 5.7, "HSE06, relaxed": 6.9}, "range_in_decades": 1.2, "H's_rate_over_D's": 5.0}, "250 °C": {"prefactor_THz": 180.0, "log10_of_the_rate_per_second": {"r²SCAN": 8.4, "HSE06": 8.4, "DD-PBE0": 8.3, "HISS": 7.7, "HSE06, relaxed": 8.6}, "range_in_decades": 0.8, "H's_rate_over_D's": 3.1}, "400 °C": {"prefactor_THz": 88.0, "log10_of_the_rate_per_second": {"r²SCAN": 9.4, "HSE06": 9.4, "DD-PBE0": 9.4, "HISS": 8.9, "HSE06, relaxed": 9.5}, "range_in_decades": 0.7, "H's_rate_over_D's": 2.5}}}, {"hop": "the proton moves to another O", "saddles_on_the_way": 1, "H_moves_Å": [2.35], "film's_change": {"furthest_move": "In by 0.28 Å"}, "saddle": {"its_unstable_mode_moves_most": "H", "hydrogen": [{"nearest_O_Å": 1.175, "next_O_Å": 1.29, "between_those_O_Å": 2.44, "nearest_O's_metals": "Ga at 1.89 Å (4 O), In at 2.25 Å (5 O), In at 2.38 Å (6 O)", "Bader_charge_e": 0.62}], "atoms_within_3.5_Å_of_the_moving_H_xyz": "H 0.00 0.00 0.00; O 0.38 0.58 0.95; O -0.17 -0.84 -0.96; In 2.34 0.44 -0.40; In -1.58 -1.98 0.00; Ga -0.09 -0.21 2.60; O -1.38 1.74 -1.73; O -0.94 -1.78 2.06; O 1.74 2.33 -1.06; In 1.21 2.67 1.07; In 0.49 -1.36 -2.92; O -3.19 -0.64 -0.38; O 3.00 -1.27 0.55; O 2.41 -0.61 -2.24", "imaginary_wavenumber_cm⁻¹": 856}, "end": {"hydrogen_is": "a hydroxyl", "hydrogen": [{"nearest_O_Å": 1.016, "next_O_Å": 1.6, "between_those_O_Å": 2.6, "nearest_O's_metals": "In at 2.16 Å (5 O), In at 2.25 Å (5 O), In at 2.26 Å (5 O)", "Bader_charge_e": 0.62}]}, "end_over_the_start_eV": {"r²SCAN": 0.08, "HSE06": 0.12, "DD-PBE0": 0.13, "HISS": 0.21, "HSE06, relaxed": 0.11}, "barrier_eV": {"r²SCAN": 0.65, "HSE06": 0.77, "DD-PBE0": 0.79, "HISS": 1.01, "HSE06, relaxed": 0.77}, "barrier's_range_across_methods": {"eV": 0.37, "percent_of_their_mean": 46}, "zero-point_change_eV": -0.17, "rates": {"100 °C": {"prefactor_THz": 2000.0, "log10_of_the_rate_per_second": {"r²SCAN": 6.6, "HSE06": 4.9, "DD-PBE0": 4.7, "HISS": 1.6, "HSE06, relaxed": 4.9}, "range_in_decades": 4.9, "H's_rate_over_D's": 4.9}, "250 °C": {"prefactor_THz": 430.0, "log10_of_the_rate_per_second": {"r²SCAN": 8.4, "HSE06": 7.2, "DD-PBE0": 7.0, "HISS": 4.9, "HSE06, relaxed": 7.2}, "range_in_decades": 3.5, "H's_rate_over_D's": 3.1}, "400 °C": {"prefactor_THz": 200.0, "log10_of_the_rate_per_second": {"r²SCAN": 9.5, "HSE06": 8.5, "DD-PBE0": 8.4, "HISS": 6.7, "HSE06, relaxed": 8.5}, "range_in_decades": 2.7, "H's_rate_over_D's": 2.4}}}]}, {"charge": "−1", "start": {"hydrogen_is": "H on metal", "hydrogen": [{"nearest_O_Å": 2.582, "its_metals": "In at 1.91 Å (4 O), In at 2.04 Å (6 O)", "Bader_charge_e": -0.46}]}, "search": "22 relaxations at neighbouring places, 16 NEBs and 18 saddles", "ionising": "It can give electrons to the conduction band, as it becomes a hydroxyl. In r²SCAN the lowest such way found has its top 1.04 eV over the start. That is only an upper bound, and has no rate, since the band lies well over its true edge at this k-point. That way is lower than any hop that was found at this charge, so in r²SCAN it would probably ionise first.", "hops": [{"hop": "H moves among the metals", "saddles_on_the_way": 2, "H_moves_Å": [4.91], "film's_change": {"furthest_move": "O by 0.76 Å", "move_over_0.5_Å": "2 O", "bonds_broken": "1 In–O and 1 Ga–O", "bonds_made": "2 In–O"}, "saddle": {"its_unstable_mode_moves_most": "H", "hydrogen": [{"nearest_O_Å": 2.282, "its_metals": "Ga at 1.72 Å (4 O), In at 1.87 Å (4 O)", "Bader_charge_e": -0.43}], "atoms_within_3.5_Å_of_the_moving_H_xyz": "H 0.00 0.00 0.00; Ga -0.76 0.23 -1.53; In 1.84 -0.28 0.23; O 0.66 -2.16 -0.29; O -1.83 1.34 -0.42; O 0.33 1.84 1.53; O 1.05 0.72 -2.10; O -1.60 -1.36 -1.89; O 1.34 -0.99 2.32; O -1.46 -0.85 2.35; In -0.22 -2.54 1.58; In -2.85 0.23 0.96; In -0.80 3.04 0.19; In 0.00 0.50 3.21; Zn -0.25 -2.79 -1.94; O 2.99 1.37 0.92", "imaginary_wavenumber_cm⁻¹": 86}, "end": {"hydrogen_is": "H on metal", "hydrogen": [{"nearest_O_Å": 2.259, "its_metals": "Ga at 1.76 Å (4 O), In at 2.05 Å (4 O)", "Bader_charge_e": -0.49}]}, "end_over_the_start_eV": {"r²SCAN": 0.94, "HSE06": 0.96, "DD-PBE0": 0.97, "HISS": 1.04, "HSE06, relaxed": 0.97}, "barrier_eV": {"r²SCAN": 1.44, "HSE06": 1.44, "DD-PBE0": 1.45, "HISS": 1.48, "HSE06, relaxed": 1.44}, "barrier's_range_across_methods": {"eV": 0.04, "percent_of_their_mean": 3}, "zero-point_change_eV": 0.04, "rates": {"100 °C": {"prefactor_THz": 0.43, "log10_of_the_rate_per_second": {"r²SCAN": -7.9, "HSE06": -7.8, "DD-PBE0": -7.9, "HISS": -8.3, "HSE06, relaxed": -7.8}, "range_in_decades": 0.5, "H's_rate_over_D's": 0.8}, "250 °C": {"prefactor_THz": 0.59, "log10_of_the_rate_per_second": {"r²SCAN": -2.1, "HSE06": -2.1, "DD-PBE0": -2.2, "HISS": -2.5, "HSE06, relaxed": -2.1}, "range_in_decades": 0.4, "H's_rate_over_D's": 0.9}, "400 °C": {"prefactor_THz": 0.68, "log10_of_the_rate_per_second": {"r²SCAN": 1.0, "HSE06": 1.1, "DD-PBE0": 1.0, "HISS": 0.8, "HSE06, relaxed": 1.0}, "range_in_decades": 0.3, "H's_rate_over_D's": 0.9}}}]}], "note_on_the_runs": "A run of rough relaxations has up to four, with the time of all and the steps of the longest.", "run_times": ["rough r²SCAN relaxations of a search, in our DFT code, 10 runs (175 atoms): 231 to 555 s each on 8 vCPUs (AMD EPYC).", "rough r²SCAN bands, with their saddles and descents, in our DFT code, 52 runs (175 atoms): 145 to 2,259 s each on 8 vCPUs (AMD EPYC).", "r²SCAN saddle search and single point, in our DFT code, 5 runs (175 atoms): 300 to 796 s each on 8 vCPUs (AMD EPYC).", "single points in HSE06, DD-PBE0, HISS, with the search for lower states, in our DFT code, 8 runs (175 atoms): 39 to 66 s each on one H200.", "HSE06 saddle search and single point, in our DFT code, 4 runs (175 atoms): 36 to 43 s each on one H200.", "r²SCAN relaxation and single point, in our DFT code, 4 runs (175 atoms): 204 to 307 s each on 8 vCPUs (AMD EPYC).", "HSE06 relaxation and single point, in our DFT code, 4 runs (175 atoms): 22 to 35 s each on one H200.", "the whole cell's rough r²SCAN force constants, by finite differences, in our DFT code, 6 runs (175 atoms): 195 to 271 s each on one H200."]}